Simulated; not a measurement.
{"formula": "TmRuGa3", "space_group": "Pm-3m", "property": "Bader charges", "method": {"name": "r²SCAN, with Bader's analysis of the density", "program": "our DFT code", "known_error": "In our tests on ten compounds of lanthanides with 4f in the core, our DFT code's charge on the lanthanide was 0.03 to 0.08 e higher than VASP's, and no other element's differed by more."}, "notes": ["Sites are numbered by element in the order of the structure's list, and are given only where an element's atoms differ by 0.05 e or more.", "A Bader charge is not an oxidation state: in a salt it's usually smaller, and in an alloy it also counts how the atoms share the space.", "Our own script averages the atoms' charges, and gives any maximum of the density on a bond between two like atoms of a non-metal or metalloid to those atoms.", "Electrons between the atoms, as in an electride, count as an atom's unless the density has a maximum there.", "The remaining notes are on the crystal's structure and ground state.", "Tm is calculated as trivalent, with its 4f electrons held in the core, so their moment and levels are left out. Its PAW file is pslibrary's, regenerated with an added f projector that was set by agreement with VASP."], "values": {"mean_charges_e": {"Tm": 1.53, "Ru": -1.02, "Ga": -0.17}, "charges_of_unlike_sites_e": {"Ga1": -0.65, "Ga2": -0.11}, "mean_basin_volumes_Å3": {"Tm": 14.7, "Ru": 19.6, "Ga": 16.8}}, "structure": {"cell": {"a": 6.331}, "sites": [["Tm", "3c", 0, 0.5, 0.5], ["Ru", "3d", 0.5, 0, 0], ["Ga", "1b", 0.5, 0.5, 0.5], ["Ga", "8g", 0.2119, 0.2119, 0.2119]], "relaxed_in": "r²SCAN", "starting_structure": "a measured one from the Crystallography Open Database"}, "ground_state": {"method": "r²SCAN", "program": "our DFT code", "energy_above_hull_meV_per_atom": 0, "magnetic_order_without_4f_moments": "none"}, "run_times": {"this_property": ["Our DFT code, r²SCAN single point with Bader charges (15 atoms, 500 k-points): 40 s on 4 vCPUs (AMD EPYC)."]}}